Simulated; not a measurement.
{"formula": "BeSe", "space_group": "P6_3mc", "property": "second-order optical susceptibility", "method": {"name": "r²SCAN perturbation theory to third order, for the electrons at low frequency with the ions held", "program": "The DFT code, with our own scripts for the figures over directions", "known_error": "In our tests on 17 crystals with gaps over 1.5 eV in r²SCAN, a main entry was typically 15% from the one measured with infrared light and at worst 3 times it, in NaNO₂, and small entries were far rougher."}, "notes": ["The response has local fields but no excitons, and keeps r²SCAN's own gap, which is about 3.9 eV on its k-mesh, though a mesh can miss the band edges.", "d is half of χ⁽²⁾, in Voigt's notation with x along a and z along c. Symmetry, and Kleinman's at low frequency, gives the entries that aren't listed, and all change sign in the inverted crystal.", "A powder's d is Kurtz and Perry's root mean square over orientations, which ignores phase matching. The largest d is a size, without its sign.", "Miller's ratio is the powder's d over the cube of the mean linear susceptibility.", "The remaining notes are on the crystal's structure and ground state.", "The gap in r²SCAN is typically 20 to 30% too narrow, by our tests."], "structure": {"cell": {"a": 3.64, "c": 6.004}, "sites": [["Be", "2b", "1/3", "2/3", 0], ["Se", "2b", "1/3", "2/3", 0.3738]], "relaxed_in": "r²SCAN", "starting_structure": "a calculated one from the Alexandria database"}, "values": {"powder_d_pm_per_V": 2.35, "largest_d_with_pump_and_harmonic_polarised_alike_pm_per_V": 5.53, "light_polarised_for_that_d": "along c", "d_pm_per_V": {"d33": 5.53, "d31": -1.4}, "refractive_indices_for_light_polarised": {"across c": 2.35, "along c": 2.376}, "miller_ratio_pm_per_V": 0.025}, "ground_state": {"method": "r²SCAN", "program": "dft", "energy_above_hull_meV_per_atom": 7, "magnetic_order": "none"}, "notes_on_the_results": {"notes": ["The remaining notes are on the crystal's structure and ground state.", "The crystal lies 7 meV per atom above another structure of this formula, one from the Materials Project in space group F-43m."]}, "run_times": {"this_property": ["r²SCAN DFPT Raman tensors and χ⁽²⁾ with their ground state (4 atoms, 75 k-points, 486-point k-mesh for the density and further k-points of its own for the field's response): 22 s on 16 vCPUs (AMD EPYC)."]}}